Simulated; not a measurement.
{"material": "amorphous Nb₀.₉Ga₀.₁O₂.₄ on 4H-SiC", "family": "amorphous insulators on GaN and silicon carbide", "design": {"channel": "4H-SiC", "host": "Nb", "guest": "Ga", "share": 0.1, "nitrogen": 0}, "what": "one periodic stack of amorphous Nb₀.₉Ga₀.₁O₂.₄ and 4H-SiC(0001), with two interfaces", "formula": "Ga3Nb25C120H24O79Si120", "method": "Quenched from the melt with the learned potential PET-MAD, and partly relaxed in r²SCAN with the channel's inner planes held. The barriers use this stack's line-up, HSE06 edges for the channel, and dielectric-dependent PBE0 edges for the vibrating glass. The channel is two mirrored halves, whose backs are capped with hydrogen and face each other across a gap.", "check_against_measurements": {"summary": "Barriers for holes were compared with 18 photoemission values from three groups, mostly of simple oxides on GaN. A change of insulator within one group's values was 0.63 eV off, against 1.03 eV for predicting no change, but among the metal oxides alone it was hardly better than predicting no change. Barriers for electrons failed the same check (1.6 eV off, no better than no change), and oxynitrides, the interface's own dipole and the other properties are unchecked.", "properties": {"barrier for holes": {"bar": "missed, with an error in a change of 0.63 eV, where 0.5 was allowed and predicting no change gives 1.03", "least_change_taken_as_resolved": "0.65 eV"}}, "failed": {"barrier for electrons": "an error in a change of 1.63 eV, against a bar of 0.50 and 1.60 for predicting no change"}}, "caveats": ["The hybrid's gaps of these glasses can miss those of real films by about 2 eV either way. Silica's is 9.9 eV against a measured 8.9 (Afanas'ev and Stesmans, 2000), and MgO's barriers on GaN are 2.3 eV for holes and 0.1 for electrons, against a measured 1.2 and 2.8 (Supardan and colleagues, 2019)."], "caution": "Some of these results are doubtful; see the notes after them.", "quench_ps": 14.4, "barriers_ev": {"electrons": -0.465, "holes": 2.736}, "r2scan_gap_at_one_k_point_ev": 0.991, "largest_force_left_ev_angstrom": 0.229, "structure_from_learned_potential": {"lattice_angstrom": [[9.228, 5.328, 0.0], [-9.228, 5.328, 0.0], [0.0, 0.0, 47.312]], "sites_fractional": [["Si", 0.9994, 0.502, 0.5796], ["Si", 0.1662, 0.8367, 0.5782], ["Si", 0.001, 0.0045, 0.5773], ["Si", 0.1708, 0.3383, 0.5796], ["Si", 0.3367, 0.668, 0.5802], ["Si", 0.3316, 0.1705, 0.5784], ["Si", 0.4999, 0.5038, 0.579], ["Si", 0.6681, 0.8354, 0.5786], ["Si", 0.4998, 0.0013, 0.5789], ["Si", 0.6676, 0.3359, 0.5804], ["Si", 0.8341, 0.6747, 0.5799], ["Si", 0.8338, 0.1727, 0.5798], ["C", 0.1683, 0.6692, 0.5674], ["C", 0.3338, 0.0028, 0.5659], ["C", 0.167, 0.1713, 0.5652], ["C", 0.3339, 0.5031, 0.5652], ["C", 0.5003, 0.8351, 0.5663], ["C", 0.5013, 0.3357, 0.5668], ["C", 0.667, 0.6689, 0.5655], ["C", 0.8335, 0.0049, 0.566], ["C", 0.6659, 0.169, 0.5663], ["C", 0.8335, 0.5045, 0.567], ["C", 0.0011, 0.8367, 0.565], ["C", 0.0023, 0.337, 0.5664], ["Si", 0.1669, 0.6667, 0.5265], ["Si", 0.3334, 0.0005, 0.5259], ["Si", 0.1667, 0.1678, 0.5257], ["Si", 0.3332, 0.5006, 0.5259], ["Si", 0.4999, 0.8332, 0.5262], ["Si", 0.5005, 0.3338, 0.5264], ["Si", 0.6666, 0.6668, 0.526], ["Si", 0.8332, 0.0011, 0.526], ["Si", 0.6665, 0.1671, 0.5262], ["Si", 0.833, 0.5008, 0.5266], ["Si", 1.0, 0.8335, 0.5256], ["Si", 0.0005, 0.3339, 0.5263], ["C", 0.1667, 0.5, 0.5128], ["C", 0.3333, 0.8333, 0.5128], ["C", 0.1667, 1.0, 0.5128], ["C", 0.3333, 0.3333, 0.5128], ["C", 0.5, 0.6667, 0.5128], ["C", 0.5, 0.1667, 0.5128], ["C", 0.6667, 0.5, 0.5128], ["C", 0.8333, 0.8333, 0.5128], ["C", 0.6667, 1.0, 0.5128], ["C", 0.8333, 0.3333, 0.5128], ["C", 0.0, 0.6667, 0.5128], ["C", 0.0, 0.1667, 0.5128], ["Si", 0.1667, 0.5, 0.4728], ["Si", 0.3333, 0.8333, 0.4728], ["Si", 0.1667, 1.0, 0.4728], ["Si", 0.3333, 0.3333, 0.4728], ["Si", 0.5, 0.6667, 0.4728], ["Si", 0.5, 0.1667, 0.4728], ["Si", 0.6667, 0.5, 0.4728], ["Si", 0.8333, 0.8333, 0.4728], ["Si", 0.6667, 1.0, 0.4728], ["Si", 0.8333, 0.3333, 0.4728], ["Si", 0.0, 0.6667, 0.4728], ["Si", 0.0, 0.1667, 0.4728], ["C", 0.1667, 0.6667, 0.4595], ["C", 0.3333, 0.0, 0.4595], ["C", 0.1667, 0.1667, 0.4595], ["C", 0.3333, 0.5, 0.4595], ["C", 0.5, 0.8333, 0.4595], ["C", 0.5, 0.3333, 0.4595], ["C", 0.6667, 0.6667, 0.4595], ["C", 0.8333, 0.0, 0.4595], ["C", 0.6667, 0.1667, 0.4595], ["C", 0.8333, 0.5, 0.4595], ["C", 0.0, 0.8333, 0.4595], ["C", 0.0, 0.3333, 0.4595], ["Si", 0.1667, 0.6667, 0.4196], ["Si", 0.3333, 0.0, 0.4196], ["Si", 0.1667, 0.1667, 0.4196], ["Si", 0.3333, 0.5, 0.4196], ["Si", 0.5, 0.8333, 0.4196], ["Si", 0.5, 0.3333, 0.4196], ["Si", 0.6667, 0.6667, 0.4196], ["Si", 0.8333, 0.0, 0.4196], ["Si", 0.6667, 0.1667, 0.4196], ["Si", 0.8333, 0.5, 0.4196], ["Si", 0.0, 0.8333, 0.4196], ["Si", 0.0, 0.3333, 0.4196], ["C", 1.0, 0.5, 0.4064], ["C", 0.1667, 0.8333, 0.4064], ["C", 0.0, 0.0, 0.4064], ["C", 0.1667, 0.3333, 0.4064], ["C", 0.3333, 0.6667, 0.4064], ["C", 0.3333, 0.1667, 0.4064], ["C", 0.5, 0.5, 0.4064], ["C", 0.6667, 0.8333, 0.4064], ["C", 0.5, 1.0, 0.4064], ["C", 0.6667, 0.3333, 0.4064], ["C", 0.8333, 0.6667, 0.4064], ["C", 0.8333, 0.1667, 0.4064], ["Si", 1.0, 0.5, 0.3664], ["Si", 0.1667, 0.8333, 0.3664], ["Si", 0.0, 0.0, 0.3664], ["Si", 0.1667, 0.3333, 0.3664], ["Si", 0.3333, 0.6667, 0.3664], ["Si", 0.3333, 0.1667, 0.3664], ["Si", 0.5, 0.5, 0.3664], ["Si", 0.6667, 0.8333, 0.3664], ["Si", 0.5, 1.0, 0.3664], ["Si", 0.6667, 0.3333, 0.3664], ["Si", 0.8333, 0.6667, 0.3664], ["Si", 0.8333, 0.1667, 0.3664], ["C", 0.1667, 0.6667, 0.353], ["C", 0.3333, 0.0, 0.353], ["C", 0.1667, 0.1667, 0.353], ["C", 0.3333, 0.5, 0.353], ["C", 0.5, 0.8333, 0.353], ["C", 0.5, 0.3333, 0.353], ["C", 0.6667, 0.6667, 0.353], ["C", 0.8333, 0.0, 0.353], ["C", 0.6667, 0.1667, 0.353], ["C", 0.8333, 0.5, 0.353], ["C", 0.0, 0.8333, 0.353], ["C", 0.0, 0.3333, 0.353], ["H", 0.1667, 0.6667, 0.3304], ["H", 0.3333, 0.0, 0.3304], ["H", 0.1667, 0.1667, 0.3304], ["H", 0.3333, 0.5, 0.3304], ["H", 0.5, 0.8333, 0.3304], ["H", 0.5, 0.3333, 0.3304], ["H", 0.6667, 0.6667, 0.3304], ["H", 0.8333, 0.0, 0.3304], ["H", 0.6667, 0.1667, 0.3304], ["H", 0.8333, 0.5, 0.3304], ["H", 0.0, 0.8333, 0.3304], ["H", 0.0, 0.3333, 0.3304], ["Si", 0.0036, 0.5018, 0.0002], ["Si", 0.1677, 0.8366, 0.9999], ["Si", 0.0006, 0.0005, 0.9999], ["Si", 0.165, 0.3342, 0.9986], ["Si", 0.3358, 0.6689, 0.9991], ["Si", 0.334, 0.1695, 0.9993], ["Si", 0.5042, 0.503, 0.999], ["Si", 0.6673, 0.8356, 0.0], ["Si", 0.5015, 0.0081, 0.9982], ["Si", 0.6693, 0.3382, 0.001], ["Si", 0.8374, 0.6704, 0.9999], ["Si", 0.8331, 0.1681, 0.9992], ["C", 0.17, 0.6693, 0.0129], ["C", 0.3339, 0.0027, 0.0131], ["C", 0.1672, 0.1698, 0.0127], ["C", 0.3345, 0.5008, 0.0119], ["C", 0.5002, 0.8374, 0.0121], ["C", 0.5011, 0.3368, 0.0134], ["C", 0.6692, 0.6692, 0.0131], ["C", 0.8331, 0.0011, 0.0132], ["C", 0.6685, 0.1702, 0.0131], ["C", 0.8378, 0.504, 0.0134], ["C", 0.0012, 0.8353, 0.0136], ["C", 0.0009, 0.3347, 0.0133], ["Si", 0.1676, 0.6672, 0.053], ["Si", 0.3335, 0.0005, 0.0528], ["Si", 0.1668, 0.1675, 0.0527], ["Si", 0.3333, 0.4997, 0.0525], ["Si", 0.4997, 0.8343, 0.0526], ["Si", 0.4998, 0.3339, 0.053], ["Si", 0.6672, 0.6671, 0.053], ["Si", 0.8331, 0.0001, 0.0529], ["Si", 0.6669, 0.167, 0.0529], ["Si", 0.8343, 0.5007, 0.0532], ["Si", 0.0001, 0.8338, 0.0532], ["Si", 0.0001, 0.3333, 0.053], ["C", 0.1667, 0.5, 0.0664], ["C", 0.3333, 0.8333, 0.0664], ["C", 0.1667, 1.0, 0.0664], ["C", 0.3333, 0.3333, 0.0664], ["C", 0.5, 0.6667, 0.0664], ["C", 0.5, 0.1667, 0.0664], ["C", 0.6667, 0.5, 0.0664], ["C", 0.8333, 0.8333, 0.0664], ["C", 0.6667, 1.0, 0.0664], ["C", 0.8333, 0.3333, 0.0664], ["C", 0.0, 0.6667, 0.0664], ["C", 0.0, 0.1667, 0.0664], ["Si", 0.1667, 0.5, 0.1064], ["Si", 0.3333, 0.8333, 0.1064], ["Si", 0.1667, 1.0, 0.1064], ["Si", 0.3333, 0.3333, 0.1064], ["Si", 0.5, 0.6667, 0.1064], ["Si", 0.5, 0.1667, 0.1064], ["Si", 0.6667, 0.5, 0.1064], ["Si", 0.8333, 0.8333, 0.1064], ["Si", 0.6667, 1.0, 0.1064], ["Si", 0.8333, 0.3333, 0.1064], ["Si", 0.0, 0.6667, 0.1064], ["Si", 0.0, 0.1667, 0.1064], ["C", 0.1667, 0.6667, 0.1198], ["C", 0.3333, 0.0, 0.1198], ["C", 0.1667, 0.1667, 0.1198], ["C", 0.3333, 0.5, 0.1198], ["C", 0.5, 0.8333, 0.1198], ["C", 0.5, 0.3333, 0.1198], ["C", 0.6667, 0.6667, 0.1198], ["C", 0.8333, 0.0, 0.1198], ["C", 0.6667, 0.1667, 0.1198], ["C", 0.8333, 0.5, 0.1198], ["C", 0.0, 0.8333, 0.1198], ["C", 0.0, 0.3333, 0.1198], ["Si", 0.1667, 0.6667, 0.1597], ["Si", 0.3333, 0.0, 0.1597], ["Si", 0.1667, 0.1667, 0.1597], ["Si", 0.3333, 0.5, 0.1597], ["Si", 0.5, 0.8333, 0.1597], ["Si", 0.5, 0.3333, 0.1597], ["Si", 0.6667, 0.6667, 0.1597], ["Si", 0.8333, 0.0, 0.1597], ["Si", 0.6667, 0.1667, 0.1597], ["Si", 0.8333, 0.5, 0.1597], ["Si", 0.0, 0.8333, 0.1597], ["Si", 0.0, 0.3333, 0.1597], ["C", 1.0, 0.5, 0.1728], ["C", 0.1667, 0.8333, 0.1728], ["C", 0.0, 0.0, 0.1728], ["C", 0.1667, 0.3333, 0.1728], ["C", 0.3333, 0.6667, 0.1728], ["C", 0.3333, 0.1667, 0.1728], ["C", 0.5, 0.5, 0.1728], ["C", 0.6667, 0.8333, 0.1728], ["C", 0.5, 1.0, 0.1728], ["C", 0.6667, 0.3333, 0.1728], ["C", 0.8333, 0.6667, 0.1728], ["C", 0.8333, 0.1667, 0.1728], ["Si", 1.0, 0.5, 0.2129], ["Si", 0.1667, 0.8333, 0.2129], ["Si", 0.0, 0.0, 0.2129], ["Si", 0.1667, 0.3333, 0.2129], ["Si", 0.3333, 0.6667, 0.2129], ["Si", 0.3333, 0.1667, 0.2129], ["Si", 0.5, 0.5, 0.2129], ["Si", 0.6667, 0.8333, 0.2129], ["Si", 0.5, 1.0, 0.2129], ["Si", 0.6667, 0.3333, 0.2129], ["Si", 0.8333, 0.6667, 0.2129], ["Si", 0.8333, 0.1667, 0.2129], ["C", 0.1667, 0.6667, 0.2262], ["C", 0.3333, 0.0, 0.2262], ["C", 0.1667, 0.1667, 0.2262], ["C", 0.3333, 0.5, 0.2262], ["C", 0.5, 0.8333, 0.2262], ["C", 0.5, 0.3333, 0.2262], ["C", 0.6667, 0.6667, 0.2262], ["C", 0.8333, 0.0, 0.2262], ["C", 0.6667, 0.1667, 0.2262], ["C", 0.8333, 0.5, 0.2262], ["C", 0.0, 0.8333, 0.2262], ["C", 0.0, 0.3333, 0.2262], ["H", 0.1667, 0.6667, 0.2488], ["H", 0.3333, 0.0, 0.2488], ["H", 0.1667, 0.1667, 0.2488], ["H", 0.3333, 0.5, 0.2488], ["H", 0.5, 0.8333, 0.2488], ["H", 0.5, 0.3333, 0.2488], ["H", 0.6667, 0.6667, 0.2488], ["H", 0.8333, 0.0, 0.2488], ["H", 0.6667, 0.1667, 0.2488], ["H", 0.8333, 0.5, 0.2488], ["H", 0.0, 0.8333, 0.2488], ["H", 0.0, 0.3333, 0.2488], ["O", 0.1642, 0.8501, 0.6136], ["Nb", 0.0143, 0.733, 0.9351], ["Nb", 0.5784, 0.488, 0.8392], ["O", 0.6677, 0.3507, 0.9668], ["Nb", 0.8152, 0.3381, 0.8192], ["O", 0.8346, 0.1978, 0.6139], ["O", 0.7454, 0.7379, 0.7562], ["O", 0.4205, 0.0339, 0.9113], ["O", 0.855, 0.5059, 0.6658], ["O", 0.7305, 0.1568, 0.8912], ["O", 0.4778, 0.9833, 0.8547], ["O", 0.729, 0.6849, 0.8498], ["O", 0.9275, 0.2915, 0.6676], ["O", 0.9709, 0.9115, 0.8104], ["O", 0.1467, 0.6664, 0.9193], ["Nb", 0.2684, 0.3785, 0.8893], ["O", 0.4432, 0.4884, 0.668], ["Nb", 0.7882, 0.0901, 0.6911], ["O", 0.3377, 0.6556, 0.9637], ["O", 0.4439, 0.8589, 0.6747], ["O", 0.1901, 0.3498, 0.6144], ["Nb", 0.443, 0.4588, 0.7108], ["O", 0.1165, 0.2605, 0.863], ["Nb", 0.0905, 0.3572, 0.6964], ["O", 0.0209, 0.9369, 0.6597], ["O", 0.9851, 0.4891, 0.6145], ["O", 0.6494, 0.821, 0.9651], ["O", 0.5354, 0.5321, 0.8053], ["O", 0.4629, 0.5135, 0.7496], ["Nb", 0.4622, 0.1643, 0.7483], ["O", 0.5051, 0.0277, 0.9643], ["O", 0.2408, 0.7614, 0.7234], ["O", 0.0055, 0.0028, 0.612], ["O", 0.6675, 0.8293, 0.8061], ["O", 0.6605, 0.3163, 0.7544], ["O", 0.8473, 0.5523, 0.9184], ["Ga", 0.4628, 0.1511, 0.9433], ["O", 0.2428, 0.3274, 0.7039], ["O", 0.9076, 0.5623, 0.7281], ["O", 0.2825, 0.2506, 0.9079], ["O", 0.4324, 0.1548, 0.7881], ["Nb", 0.4432, 0.1001, 0.8262], ["Nb", 0.528, 0.6965, 0.9363], ["O", 0.3451, 0.66, 0.615], ["Nb", 0.6736, 0.4862, 0.9369], ["O", 0.5439, 0.8361, 0.9086], ["Nb", 0.928, 0.1884, 0.8792], ["Nb", 0.3354, 0.5032, 0.6382], ["O", 0.9436, 0.1042, 0.9115], ["O", 0.3082, 0.1605, 0.6128], ["O", 0.08, 0.382, 0.9066], ["O", 0.2026, 0.9758, 0.7556], ["Nb", 0.8269, 0.8515, 0.6393], ["O", 0.7462, 0.4609, 0.8287], ["Nb", 0.1584, 0.5197, 0.9367], ["Ga", 0.9856, 0.1456, 0.9488], ["O", 0.0365, 0.7188, 0.7752], ["Nb", 0.0951, 0.7876, 0.7382], ["O", 0.474, 0.0221, 0.7296], ["Nb", 0.5445, 0.9998, 0.8919], ["Nb", 0.8266, 0.6177, 0.6924], ["O", 0.3384, 0.176, 0.9653], ["Nb", 0.1756, 0.9998, 0.6362], ["O", 0.3268, 0.0421, 0.6624], ["O", 0.9131, 0.3753, 0.7833], ["O", 0.6809, 0.3343, 0.6152], ["O", 0.3417, 0.5466, 0.9178], ["O", 0.4893, 0.7842, 0.7577], ["O", 0.6508, 0.1616, 0.8156], ["O", 0.635, 0.6332, 0.9176], ["O", 0.1461, 0.3312, 0.9631], ["O", 0.4903, 0.993, 0.6139], ["O", 0.4376, 0.4813, 0.8645], ["Nb", 0.8578, 0.3829, 0.7447], ["O", 0.5571, 0.3187, 0.919], ["O", 0.7886, 0.9868, 0.6583], ["O", 0.8404, 0.7067, 0.6137], ["O", 0.4181, 0.6362, 0.7086], ["O", 0.1963, 0.4905, 0.6659], ["O", 0.251, 0.9531, 0.8215], ["O", 0.4862, 0.5053, 0.613], ["O", 0.8416, 0.666, 0.965], ["Nb", 0.4482, 0.813, 0.7203], ["O", 0.1524, 0.8302, 0.9657], ["O", 0.66, 0.1616, 0.6652], ["O", 0.9849, 0.7995, 0.7078], ["O", 0.682, 0.8388, 0.6129], ["O", 0.0613, 0.4342, 0.7282], ["O", 0.025, 0.8582, 0.9115], ["O", 0.6562, 0.9315, 0.7117], ["O", 0.8406, 0.166, 0.9651], ["O", 0.971, 0.1444, 0.7037], ["O", 0.418, 0.2652, 0.7229], ["Ga", 0.1187, 0.8967, 0.7935], ["O", 0.0223, 0.509, 0.9653], ["O", 0.7574, 0.7138, 0.668], ["Nb", 0.8089, 0.8651, 0.8314], ["Nb", 0.841, 0.3501, 0.6386], ["O", 0.6447, 0.507, 0.7069], ["O", 0.9148, 0.3282, 0.8493], ["O", 0.9989, 0.0008, 0.9658], ["O", 0.5227, 0.5201, 0.9641], ["Nb", 0.5827, 0.6811, 0.7727], ["Nb", 0.4831, 0.0117, 0.6535], ["O", 0.7892, 0.2357, 0.7186], ["O", 0.4708, 0.2676, 0.8431], ["O", 0.8366, 0.0195, 0.8551]]}, "structure_after_r2scan": {"lattice_angstrom": [[9.228, 5.328, 0.0], [-9.228, 5.328, 0.0], [0.0, 0.0, 47.312]], "sites_fractional": [["Si", 0.9981, 0.4983, 0.5795], ["Si", 0.1649, 0.8336, 0.5784], ["Si", 0.0001, 0.0014, 0.5773], ["Si", 0.1691, 0.3345, 0.5791], ["Si", 0.3353, 0.6647, 0.5807], ["Si", 0.3304, 0.1669, 0.5788], ["Si", 0.4992, 0.5016, 0.5791], ["Si", 0.6674, 0.8336, 0.5787], ["Si", 0.4988, 0.9977, 0.579], ["Si", 0.6658, 0.3317, 0.58], ["Si", 0.8332, 0.6722, 0.58], ["Si", 0.8326, 0.1674, 0.5789], ["C", 0.167, 0.6662, 0.5677], ["C", 0.333, 0.0002, 0.5661], ["C", 0.1663, 0.1682, 0.5653], ["C", 0.3329, 0.5003, 0.5654], ["C", 0.4993, 0.832, 0.5665], ["C", 0.4998, 0.3331, 0.5671], ["C", 0.6661, 0.6667, 0.5658], ["C", 0.8331, 0.0015, 0.5657], ["C", 0.6648, 0.1654, 0.566], ["C", 0.8324, 0.5019, 0.5672], ["C", 0.0003, 0.834, 0.5651], ["C", 0.0011, 0.3337, 0.5663], ["Si", 0.1668, 0.6662, 0.5265], ["Si", 0.3333, 0.0001, 0.526], ["Si", 0.1667, 0.1672, 0.5257], ["Si", 0.3332, 0.5003, 0.526], ["Si", 0.4997, 0.8325, 0.5263], ["Si", 0.5001, 0.3332, 0.5264], ["Si", 0.6665, 0.6665, 0.5261], ["Si", 0.8331, 0.0004, 0.5258], ["Si", 0.6661, 0.1663, 0.5261], ["Si", 0.8329, 0.5005, 0.5266], ["Si", 0.9998, 0.833, 0.5257], ["Si", 0.0004, 0.3333, 0.5262], ["C", 0.1667, 0.5, 0.5128], ["C", 0.3333, 0.8333, 0.5128], ["C", 0.1667, 1.0, 0.5128], ["C", 0.3333, 0.3333, 0.5128], ["C", 0.5, 0.6667, 0.5128], ["C", 0.5, 0.1667, 0.5128], ["C", 0.6667, 0.5, 0.5128], ["C", 0.8333, 0.8333, 0.5128], ["C", 0.6667, 1.0, 0.5128], ["C", 0.8333, 0.3333, 0.5128], ["C", 0.0, 0.6667, 0.5128], ["C", 0.0, 0.1667, 0.5128], ["Si", 0.1667, 0.5, 0.4728], ["Si", 0.3333, 0.8333, 0.4728], ["Si", 0.1667, 1.0, 0.4728], ["Si", 0.3333, 0.3333, 0.4728], ["Si", 0.5, 0.6667, 0.4728], ["Si", 0.5, 0.1667, 0.4728], ["Si", 0.6667, 0.5, 0.4728], ["Si", 0.8333, 0.8333, 0.4728], ["Si", 0.6667, 1.0, 0.4728], ["Si", 0.8333, 0.3333, 0.4728], ["Si", 0.0, 0.6667, 0.4728], ["Si", 0.0, 0.1667, 0.4728], ["C", 0.1667, 0.6667, 0.4595], ["C", 0.3333, 0.0, 0.4595], ["C", 0.1667, 0.1667, 0.4595], ["C", 0.3333, 0.5, 0.4595], ["C", 0.5, 0.8333, 0.4595], ["C", 0.5, 0.3333, 0.4595], ["C", 0.6667, 0.6667, 0.4595], ["C", 0.8333, 0.0, 0.4595], ["C", 0.6667, 0.1667, 0.4595], ["C", 0.8333, 0.5, 0.4595], ["C", 0.0, 0.8333, 0.4595], ["C", 0.0, 0.3333, 0.4595], ["Si", 0.1667, 0.6667, 0.4196], ["Si", 0.3333, 0.0, 0.4196], ["Si", 0.1667, 0.1667, 0.4196], ["Si", 0.3333, 0.5, 0.4196], ["Si", 0.5, 0.8333, 0.4196], ["Si", 0.5, 0.3333, 0.4196], ["Si", 0.6667, 0.6667, 0.4196], ["Si", 0.8333, 0.0, 0.4196], ["Si", 0.6667, 0.1667, 0.4196], ["Si", 0.8333, 0.5, 0.4196], ["Si", 0.0, 0.8333, 0.4196], ["Si", 0.0, 0.3333, 0.4196], ["C", 1.0, 0.5, 0.4064], ["C", 0.1667, 0.8333, 0.4064], ["C", 0.0, 0.0, 0.4064], ["C", 0.1667, 0.3333, 0.4064], ["C", 0.3333, 0.6667, 0.4064], ["C", 0.3333, 0.1667, 0.4064], ["C", 0.5, 0.5, 0.4064], ["C", 0.6667, 0.8333, 0.4064], ["C", 0.5, 1.0, 0.4064], ["C", 0.6667, 0.3333, 0.4064], ["C", 0.8333, 0.6667, 0.4064], ["C", 0.8333, 0.1667, 0.4064], ["Si", 1.0, 0.5, 0.3664], ["Si", 0.1667, 0.8333, 0.3664], ["Si", 0.0, 0.0, 0.3664], ["Si", 0.1667, 0.3333, 0.3664], ["Si", 0.3333, 0.6667, 0.3664], ["Si", 0.3333, 0.1667, 0.3664], ["Si", 0.5, 0.5, 0.3664], ["Si", 0.6667, 0.8333, 0.3664], ["Si", 0.5, 1.0, 0.3664], ["Si", 0.6667, 0.3333, 0.3664], ["Si", 0.8333, 0.6667, 0.3664], ["Si", 0.8333, 0.1667, 0.3664], ["C", 0.1667, 0.6667, 0.353], ["C", 0.3333, 0.0, 0.353], ["C", 0.1667, 0.1667, 0.353], ["C", 0.3333, 0.5, 0.353], ["C", 0.5, 0.8333, 0.353], ["C", 0.5, 0.3333, 0.353], ["C", 0.6667, 0.6667, 0.353], ["C", 0.8333, 0.0, 0.353], ["C", 0.6667, 0.1667, 0.353], ["C", 0.8333, 0.5, 0.353], ["C", 0.0, 0.8333, 0.353], ["C", 0.0, 0.3333, 0.353], ["H", 0.1667, 0.6667, 0.3304], ["H", 0.3333, 0.0, 0.3304], ["H", 0.1667, 0.1667, 0.3304], ["H", 0.3333, 0.5, 0.3304], ["H", 0.5, 0.8333, 0.3304], ["H", 0.5, 0.3333, 0.3304], ["H", 0.6667, 0.6667, 0.3304], ["H", 0.8333, 0.0, 0.3304], ["H", 0.6667, 0.1667, 0.3304], ["H", 0.8333, 0.5, 0.3304], ["H", 0.0, 0.8333, 0.3304], ["H", 0.0, 0.3333, 0.3304], ["Si", 0.0021, 0.4992, 0.001], ["Si", 0.1663, 0.8339, 0.9999], ["Si", 0.9999, 0.9991, 1.0], ["Si", 0.1637, 0.3309, 1.0], ["Si", 0.3346, 0.6655, 0.9998], ["Si", 0.3325, 0.1667, 0.9999], ["Si", 0.5025, 0.4995, 0.9999], ["Si", 0.6658, 0.8329, 0.0], ["Si", 0.4999, 0.0056, 0.9984], ["Si", 0.6686, 0.3355, 0.0016], ["Si", 0.8362, 0.6672, 0.9998], ["Si", 0.8323, 0.1665, 0.9996], ["C", 0.1693, 0.6675, 0.013], ["C", 0.3325, 0.9998, 0.0131], ["C", 0.1664, 0.167, 0.0132], ["C", 0.3339, 0.4984, 0.0125], ["C", 0.4994, 0.8354, 0.0119], ["C", 0.5002, 0.3339, 0.0136], ["C", 0.6684, 0.6671, 0.0129], ["C", 0.8318, 0.9987, 0.013], ["C", 0.6673, 0.1676, 0.0131], ["C", 0.8367, 0.5018, 0.0136], ["C", 0.0, 0.8333, 0.0133], ["C", 0.9995, 0.3326, 0.0138], ["Si", 0.1676, 0.667, 0.0531], ["Si", 0.3331, 0.9998, 0.0528], ["Si", 0.1666, 0.1668, 0.053], ["Si", 0.3332, 0.4992, 0.0529], ["Si", 0.4996, 0.8341, 0.0526], ["Si", 0.4996, 0.3334, 0.0532], ["Si", 0.6673, 0.6668, 0.053], ["Si", 0.8327, 0.9995, 0.0529], ["Si", 0.6667, 0.1665, 0.053], ["Si", 0.8342, 0.5004, 0.0533], ["Si", 0.9998, 0.8334, 0.0531], ["Si", 0.9996, 0.3329, 0.0533], ["C", 0.1667, 0.5, 0.0664], ["C", 0.3333, 0.8333, 0.0664], ["C", 0.1667, 1.0, 0.0664], ["C", 0.3333, 0.3333, 0.0664], ["C", 0.5, 0.6667, 0.0664], ["C", 0.5, 0.1667, 0.0664], ["C", 0.6667, 0.5, 0.0664], ["C", 0.8333, 0.8333, 0.0664], ["C", 0.6667, 1.0, 0.0664], ["C", 0.8333, 0.3333, 0.0664], ["C", 0.0, 0.6667, 0.0664], ["C", 0.0, 0.1667, 0.0664], ["Si", 0.1667, 0.5, 0.1064], ["Si", 0.3333, 0.8333, 0.1064], ["Si", 0.1667, 1.0, 0.1064], ["Si", 0.3333, 0.3333, 0.1064], ["Si", 0.5, 0.6667, 0.1064], ["Si", 0.5, 0.1667, 0.1064], ["Si", 0.6667, 0.5, 0.1064], ["Si", 0.8333, 0.8333, 0.1064], ["Si", 0.6667, 1.0, 0.1064], ["Si", 0.8333, 0.3333, 0.1064], ["Si", 0.0, 0.6667, 0.1064], ["Si", 0.0, 0.1667, 0.1064], ["C", 0.1667, 0.6667, 0.1198], ["C", 0.3333, 0.0, 0.1198], ["C", 0.1667, 0.1667, 0.1198], ["C", 0.3333, 0.5, 0.1198], ["C", 0.5, 0.8333, 0.1198], ["C", 0.5, 0.3333, 0.1198], ["C", 0.6667, 0.6667, 0.1198], ["C", 0.8333, 0.0, 0.1198], ["C", 0.6667, 0.1667, 0.1198], ["C", 0.8333, 0.5, 0.1198], ["C", 0.0, 0.8333, 0.1198], ["C", 0.0, 0.3333, 0.1198], ["Si", 0.1667, 0.6667, 0.1597], ["Si", 0.3333, 0.0, 0.1597], ["Si", 0.1667, 0.1667, 0.1597], ["Si", 0.3333, 0.5, 0.1597], ["Si", 0.5, 0.8333, 0.1597], ["Si", 0.5, 0.3333, 0.1597], ["Si", 0.6667, 0.6667, 0.1597], ["Si", 0.8333, 0.0, 0.1597], ["Si", 0.6667, 0.1667, 0.1597], ["Si", 0.8333, 0.5, 0.1597], ["Si", 0.0, 0.8333, 0.1597], ["Si", 0.0, 0.3333, 0.1597], ["C", 1.0, 0.5, 0.1728], ["C", 0.1667, 0.8333, 0.1728], ["C", 0.0, 0.0, 0.1728], ["C", 0.1667, 0.3333, 0.1728], ["C", 0.3333, 0.6667, 0.1728], ["C", 0.3333, 0.1667, 0.1728], ["C", 0.5, 0.5, 0.1728], ["C", 0.6667, 0.8333, 0.1728], ["C", 0.5, 1.0, 0.1728], ["C", 0.6667, 0.3333, 0.1728], ["C", 0.8333, 0.6667, 0.1728], ["C", 0.8333, 0.1667, 0.1728], ["Si", 1.0, 0.5, 0.2129], ["Si", 0.1667, 0.8333, 0.2129], ["Si", 0.0, 0.0, 0.2129], ["Si", 0.1667, 0.3333, 0.2129], ["Si", 0.3333, 0.6667, 0.2129], ["Si", 0.3333, 0.1667, 0.2129], ["Si", 0.5, 0.5, 0.2129], ["Si", 0.6667, 0.8333, 0.2129], ["Si", 0.5, 1.0, 0.2129], ["Si", 0.6667, 0.3333, 0.2129], ["Si", 0.8333, 0.6667, 0.2129], ["Si", 0.8333, 0.1667, 0.2129], ["C", 0.1667, 0.6667, 0.2262], ["C", 0.3333, 0.0, 0.2262], ["C", 0.1667, 0.1667, 0.2262], ["C", 0.3333, 0.5, 0.2262], ["C", 0.5, 0.8333, 0.2262], ["C", 0.5, 0.3333, 0.2262], ["C", 0.6667, 0.6667, 0.2262], ["C", 0.8333, 0.0, 0.2262], ["C", 0.6667, 0.1667, 0.2262], ["C", 0.8333, 0.5, 0.2262], ["C", 0.0, 0.8333, 0.2262], ["C", 0.0, 0.3333, 0.2262], ["H", 0.1667, 0.6667, 0.2488], ["H", 0.3333, 0.0, 0.2488], ["H", 0.1667, 0.1667, 0.2488], ["H", 0.3333, 0.5, 0.2488], ["H", 0.5, 0.8333, 0.2488], ["H", 0.5, 0.3333, 0.2488], ["H", 0.6667, 0.6667, 0.2488], ["H", 0.8333, 0.0, 0.2488], ["H", 0.6667, 0.1667, 0.2488], ["H", 0.8333, 0.5, 0.2488], ["H", 0.0, 0.8333, 0.2488], ["H", 0.0, 0.3333, 0.2488], ["O", 0.1595, 0.8434, 0.6138], ["Nb", 0.0132, 0.7173, 0.9356], ["Nb", 0.5212, 0.389, 0.839], ["O", 0.6701, 0.3492, 0.9673], ["Nb", 0.759, 0.2431, 0.8142], ["O", 0.8324, 0.184, 0.6135], ["O", 0.7205, 0.665, 0.7619], ["O", 0.403, 0.0177, 0.9109], ["O", 0.8307, 0.4807, 0.6629], ["O", 0.6967, 0.0961, 0.8881], ["O", 0.4322, 0.9282, 0.8535], ["O", 0.6806, 0.5808, 0.8522], ["O", 0.9195, 0.2852, 0.6684], ["O", 0.9256, 0.7813, 0.8141], ["O", 0.1462, 0.6516, 0.9193], ["Nb", 0.2379, 0.3349, 0.8943], ["O", 0.4129, 0.4384, 0.6668], ["Nb", 0.7774, 0.0811, 0.6923], ["O", 0.3358, 0.6459, 0.9642], ["O", 0.4546, 0.8453, 0.6754], ["O", 0.1852, 0.3415, 0.6142], ["Nb", 0.4286, 0.4243, 0.7105], ["O", 0.0788, 0.2236, 0.8671], ["Nb", 0.0835, 0.3577, 0.6961], ["O", 0.0208, 0.9376, 0.66], ["O", 0.9821, 0.4786, 0.6145], ["O", 0.6444, 0.8114, 0.9649], ["O", 0.4894, 0.4553, 0.8063], ["O", 0.4327, 0.4671, 0.75], ["Nb", 0.481, 0.1542, 0.749], ["O", 0.5009, 0.0229, 0.9643], ["O", 0.2542, 0.7401, 0.7232], ["O", 0.0035, 0.9992, 0.6121], ["O", 0.6361, 0.7493, 0.8113], ["O", 0.6633, 0.3078, 0.7635], ["O", 0.8441, 0.5338, 0.9191], ["Ga", 0.4484, 0.136, 0.9432], ["O", 0.2231, 0.3115, 0.7058], ["O", 0.8657, 0.5332, 0.7256], ["O", 0.2325, 0.1993, 0.9138], ["O", 0.3763, 0.092, 0.7817], ["Nb", 0.3943, 0.0111, 0.8202], ["Nb", 0.5213, 0.6747, 0.938], ["O", 0.3401, 0.6531, 0.6154], ["Nb", 0.6718, 0.4743, 0.9373], ["O", 0.5073, 0.802, 0.9097], ["Nb", 0.8849, 0.1038, 0.8773], ["Nb", 0.3311, 0.4898, 0.6376], ["O", 0.912, 0.07, 0.9132], ["O", 0.3076, 0.1549, 0.6134], ["O", 0.0702, 0.3553, 0.9126], ["O", 0.1026, 0.8632, 0.7559], ["Nb", 0.8285, 0.8513, 0.6388], ["O", 0.6901, 0.3587, 0.8286], ["Nb", 0.1567, 0.5072, 0.9387], ["Ga", 0.9828, 0.1453, 0.949], ["O", 0.0046, 0.599, 0.77], ["Nb", 0.0724, 0.7117, 0.7332], ["O", 0.4808, 0.9982, 0.7336], ["Nb", 0.5047, 0.956, 0.8912], ["Nb", 0.8129, 0.5969, 0.6887], ["O", 0.3346, 0.1711, 0.9659], ["Nb", 0.1754, 0.9944, 0.6363], ["O", 0.3207, 0.0174, 0.6626], ["O", 0.8947, 0.3101, 0.7839], ["O", 0.6763, 0.3229, 0.6148], ["O", 0.3354, 0.5135, 0.9192], ["O", 0.488, 0.7449, 0.7593], ["O", 0.5889, 0.0662, 0.8063], ["O", 0.6367, 0.6247, 0.9181], ["O", 0.1449, 0.3274, 0.9647], ["O", 0.4908, 0.9869, 0.6138], ["O", 0.3957, 0.3937, 0.8657], ["Nb", 0.8575, 0.3768, 0.7484], ["O", 0.5426, 0.3059, 0.9198], ["O", 0.7859, 0.9806, 0.6601], ["O", 0.8387, 0.7032, 0.614], ["O", 0.4342, 0.6185, 0.7086], ["O", 0.1942, 0.4852, 0.6665], ["O", 0.2205, 0.847, 0.8121], ["O", 0.4868, 0.5031, 0.6133], ["O", 0.8395, 0.6583, 0.9648], ["Nb", 0.4587, 0.7912, 0.7225], ["O", 0.1501, 0.8244, 0.9655], ["O", 0.6514, 0.1471, 0.6664], ["O", 0.0019, 0.7546, 0.6995], ["O", 0.6826, 0.84, 0.6131], ["O", 0.0544, 0.4475, 0.7268], ["O", 0.0198, 0.8399, 0.9117], ["O", 0.6641, 0.9194, 0.7145], ["O", 0.8394, 0.1663, 0.9654], ["O", 0.9587, 0.1448, 0.7057], ["O", 0.4167, 0.2369, 0.7222], ["Ga", 0.0553, 0.7678, 0.7911], ["O", 0.0198, 0.5052, 0.966], ["O", 0.7539, 0.7106, 0.6675], ["Nb", 0.7734, 0.7616, 0.8355], ["Nb", 0.8351, 0.3338, 0.6368], ["O", 0.6298, 0.4958, 0.705], ["O", 0.8486, 0.21, 0.8427], ["O", 0.9988, 0.0018, 0.9658], ["O", 0.5186, 0.5124, 0.9647], ["Nb", 0.5542, 0.6181, 0.7756], ["Nb", 0.4791, 0.9915, 0.6537], ["O", 0.7782, 0.2299, 0.7222], ["O", 0.4016, 0.1716, 0.8372], ["O", 0.8199, 0.9225, 0.8592]]}, "definitions": "The barrier for holes is the channel's valence edge less the insulator's, and that for electrons is the insulator's conduction edge less the channel's. By our own rule, the glass's valence edge passes over one filled level for every 20 anions, which in oxides usually puts it 0.2 to 0.7 eV under the highest, and with nitrogen can put it further. Its conduction edge passes over up to as many empty levels that are spread over fewer than ten atoms.", "notes_on_the_results": {"known_limit": "Against 12 measured cases on GaN and SiC, ten of this method's conduction edges were within about 0.8 eV, as often high as low. MgO's was about 3 eV too low, and that of an oxide of Al and Ti 1.5 eV too high. So a change in the barrier for electrons between insulators was no better than predicting none. "}, "run_times": ["r²SCAN and HSE06 on the channel's crystal (8 atoms): 8 s on 16 vCPUs (Intel Xeon).", "melt, quench and vibrations of the glass with PET-MAD, 6 runs (102 atoms): 2,081 to 2,597 s each on 4 vCPUs (AMD EPYC).", "r²SCAN relaxation of the glass in the DFT code, 6 runs (102 atoms): 242 to 1,016 s each on 16 vCPUs (AMD EPYC, Intel Xeon).", "levels of the glass in the DFT code, once with HSE06 and twice with dielectric-dependent PBE0, 6 runs (102 atoms): 358 to 429 s each on 16 vCPUs (AMD EPYC).", "melt and quench of the insulator on the channel with PET-MAD, 10 runs (275 atoms): 618 to 1,947 s each on 16 vCPUs (AMD EPYC, Intel Xeon).", "r²SCAN relaxation of the stack in the DFT code, 10 runs (371 atoms): 246 to 676 s each on 16 vCPUs (AMD EPYC, Intel Xeon)."]}